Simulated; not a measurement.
{"formula": "KLiCu2Se2", "space_group": "P-3m1", "property": "band gap", "method": {"name": "HSE06, without phonons or spin–orbit coupling, but for the values that name the coupling", "program": "dft", "known_error": "In our tests on 80 compounds of Cu or Ag, HSE06 missed the measured gap by 0.35 eV on average, and was usually too narrow."}, "values": {"band_gap_eV": 1.49, "gap_type": "direct", "valence_top_at": "Γ", "conduction_bottom_at": "Γ", "least_direct_gap_eV": 1.49, "band_gap_with_spin_orbit_eV": 1.47}, "structure": {"cell": {"a": 4.124, "c": 8.067}, "sites": [["K", "1a", 0, 0, 0], ["Li", "1b", 0, 0, 0.5], ["Cu", "2d", "1/3", "2/3", 0.327], ["Se", "2d", "1/3", "2/3", 0.7093]], "relaxed_in": "r²SCAN", "starting_structure": "a calculated one from the Alexandria database"}, "ground_state": {"method": "r²SCAN", "program": "dft", "energy_above_hull_meV_per_atom": 73, "band_gap_eV": 0.8, "magnetic_order": "none"}, "notes_on_the_results": {"notes": ["The gap with spin–orbit coupling is HSE06's, less the 0.02 eV that the coupling takes from the gap in r²SCAN on this structure."]}, "run_times": {"this_property": ["HSE06 single point (6 atoms, 196 k-points): 18 s on 16 vCPUs (Intel Xeon).", "r²SCAN+SOC single point with band energies (6 atoms, 196 k-points, with a search for the band edges over many further k-points): 6 s on 16 vCPUs (Intel Xeon).", "Together these used 6.4 vCPU-minutes.", "Of these, the runs added for a study of the band edges with spin–orbit coupling (methods run: r²SCAN+SOC) used 96 vCPU-seconds.", "A calculation may also rest on runs that weren't added for it."]}}